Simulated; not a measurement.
{"formula": "TiGe2", "space_group": "Fddd", "property": "dilute substitutional solute", "of": {"solute": "Al"}, "method": {"name": "r²SCAN supercell, relaxed in a fixed cell and corrected for its strain", "program": "dft", "known_error": "In pure non-magnetic metals, plain r²SCAN missed 22 measured heats of solution by 0.13 eV on average and up to 0.5, 32 changes of volume by 0.6 Å³ and up to 3.8, with transition metals' the worst, and 18 bindings with a vacancy by 0.07 eV and up to 0.2, and all three heats at saturation were 0.3 to 0.7 eV too high; no compound was checked."}, "notes": ["One atom of Al took the place of one of Ge or Ti in a supercell of 48 atoms that repeats every 10.0 Å, and the atoms were relaxed in the fixed cell. Each of two unlike sites was calculated.", "No site between the atoms was calculated. Each relaxation kept its starting symmetry, so a lower form with less would have been missed. Zero-point motion and the entropy of vibrations are left out.", "The remaining notes are on the crystal's structure and ground state.", "A real form can lie above another if it is made at high pressure or temperature. DFT can also misrank two forms, as r²SCAN puts rutile above anatase, and hcp Co above bcc."], "caution": "The crystal's structure or ground state is in some doubt; see the notes after the results.", "structure": {"origin_choice": 2, "cell": {"a": 5.031, "b": 8.618, "c": 8.755}, "sites": [["Ti", "8a", 0.125, 0.125, 0.125], ["Ge", "16f", 0.125, 0.4572, 0.125]], "relaxed_in": "r²SCAN", "starting_structure": "a calculated one from the Materials Project"}, "values": {"replaces": "Ge", "heat_of_solution_from_its_element_eV": -0.1, "chemical_potential_of_the_replaced_atom_for_that_heat_from_its_element_eV": 0.0, "heat_of_solution_at_saturation_eV": 0.08, "change_of_volume_Å3_per_solute_atom": 0.8}, "ground_state": {"method": "r²SCAN", "program": "dft", "energy_above_hull_meV_per_atom": 48, "magnetic_order": "none"}, "notes_on_the_results": {"notes": ["Its heat of solution on Ge is −0.10 eV, counted from fcc Al (space group Fm-3m), so dissolving it gives off heat. That is for the growth of the host that favours the solute most, with a chemical potential, counted from the element at 0 K, of 0.00 eV for Ge, in equilibrium with solid Ti₅Ge₄ from the Materials Project. It would be 1.82 eV on Ti, in the growth that favours each. At saturation the heat on Ge is 0.08 eV, with chemical potentials, counted from the elements at 0 K, of −0.18 eV for Al and 0.00 eV for Ge, in equilibrium with solid Ti₂AlGe₃ from the Materials Project. The higher that is, the less dissolves. The host lies 48 meV per atom above its competing phases, which set the chemical potentials. Its own atoms' are on average that much higher, and one element's may be several times that, which would shift the heats.", "Relaxing moves the nearest atoms: 5 Ti by 0.05 Å outwards on average; 5 Ge by 0.06 Å inwards on average. By the cell's stress and the host's bulk modulus, each atom of Al would swell the crystal by 0.8 Å³, or 5% of a mean atom's volume. No moment was put on the solute.", "The remaining notes are on the crystal's structure and ground state.", "Another structure of this formula, one built by analogy with a form of HfGe₂, in space group Cmcm, lies 10 meV per atom below the crystal."]}, "run_times": {"this_property": ["Choice of a supercell: 3 s on 16 vCPUs (AMD EPYC).", "r²SCAN single point, 3 runs (6 atoms, 12×12×12 k-mesh): 22 to 30 s each on 4 vCPUs (AMD EPYC), summing to 79 s.", "r²SCAN single point, 4 runs (48 atoms): from 72 s (3×3×3 k-mesh, spin-polarised) to 3.1 min (6×6×6 k-mesh) on 16 vCPUs (AMD EPYC), summing to 7.8 min.", "r²SCAN relaxation in a fixed cell, 4 runs (48 atoms, 3×3×3 k-mesh): from 40 s (4 steps) to 50 s (5 steps) on 16 vCPUs (AMD EPYC), summing to 2.9 min.", "Together these used 2.9 vCPU-hours.", "Its runs, timed or not, include those on the perfect crystal, but not any shared ones behind its elements' energies and its competing phases."]}}